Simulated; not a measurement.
{"formula": "HoH3", "space_group": "P-3c1", "property": "lattice thermal conductivity", "of": {"temperature_K": 300}, "method": {"name": "harmonic phonons by finite displacements in r²SCAN", "program": "Our DFT code for the forces and phonopy 4.13 for the interpolation, with our own scripts for the force constants and sums", "known_error": "In our tests of r²SCAN, 11 of 136 crystals with a measured structure had an imaginary mode, and in 7 crystals whose lowest mode was at 20i to 73i cm⁻¹, VASP's lay within 9 cm⁻¹ of it."}, "notes": ["The electrons are smeared by 0.15 eV, which weakens any anomaly that comes from the Fermi surface.", "In a metal an imaginary mode can depend on the functional: in our test on a compound without moments, one of about 70i cm⁻¹ in r²SCAN was a real 75 in PBEsol.", "The k-points can move a metal's low modes far: in our tests a denser mesh raised one by half in one metal, and made a large imaginary one real in another.", "Our tests of these vibrations against measurement had no crystal with a partly filled 4f shell in the core.", "The remaining notes are on the crystal's structure and ground state.", "Ho is calculated as trivalent, with its 4f electrons held in the core, so their moment and levels are left out. Its PAW file is pslibrary's, regenerated with an added f projector that was set by agreement with VASP."], "caution": "Some of these results are doubtful; see the notes after them.", "values": {"conductivity_W_per_m_K": null}, "structure": {"cell": {"a": 6.264, "c": 6.54}, "sites": [["Ho", "6f", 0.3373, 0, 0.25], ["H", "2a", 0, 0, 0.25], ["H", "4d", "1/3", "2/3", 0.1877], ["H", "12g", 0.0317, 0.3526, 0.9092]], "relaxed_in": "r²SCAN", "starting_structure": "a measured one, of the deuterated compound, from the Crystallography Open Database"}, "ground_state": {"method": "r²SCAN", "program": "our DFT code", "energy_above_hull_meV_per_atom": 0, "magnetic_order_without_4f_moments": "none"}, "notes_on_the_results": {"notes": ["No conductivity was calculated, since the Boltzmann equation needs every phonon to be real.", "There are imaginary modes at 2 of the 4 wavevectors that were calculated. The lowest calculated mode is 253i cm⁻¹ at Γ. It has 76% of its kinetic energy on H and 24% on Ho, and moves the atoms mostly perpendicular to c. H moves furthest. So the crystal, as calculated, would distort at 0 K, unless zero-point motion prevents it. Heat can make such a structure stable, which harmonic phonons can't show.", "The remaining notes are on the crystal's structure and ground state.", "The ground state's bands, in r²SCAN, touch or overlap only slightly, and that functional can close a real gap."]}, "run_times": {"this_property": ["Our DFT code, r²SCAN single point (24 atoms, 6×6×6 k-mesh): 16 s on 4 vCPUs (AMD EPYC).", "Our DFT code, r²SCAN single point, 78 runs: from 11 s (24 atoms, 6×6×6 k-mesh) to 83 s (48 atoms, 256 k-points) on 16 vCPUs, summing to 42 min.", "phonopy, phonon spectrum and thermal properties from given force constants (24 atoms): 3 s on 4 vCPUs (AMD EPYC).", "phonopy, phonon density of states from given force constants (24 atoms): 2 s on 4 vCPUs (AMD EPYC).", "Together these used 11 vCPU-hours."]}}